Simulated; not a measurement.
{"formula": "Sr3Ce2ThP6", "space_group": "C2/m", "property": "spin–orbit splittings at the band edges", "method": {"name": "r²SCAN with spin–orbit coupling", "program": "dft", "known_error": "In our tests on 11 semiconductors with no atom heavier than tellurium, r²SCAN's split-off energies were typically 5% under the measured ones (in Carrier and Wei, arXiv:cond-mat/0403409), while its gaps are usually too narrow, and its spin splittings have had only one test against measurement (Sakano et al., arXiv:1205.3005)."}, "notes": ["The bands, and so the gap, were made self-consistent with spin–orbit coupling, with no atom moved.", "The crystal has an inversion, which with time reversal keeps every level twofold, so no band's spins are split.", "Coordinates of k are in the reciprocal axes of the conventional cell.", "The remaining notes are on the crystal's structure and ground state.", "r²SCAN leaves the 4f electron of trivalent Ce at the Fermi level, which can make an insulator a metal. A partly filled 4f shell has several states in r²SCAN, and a calculation can end in one that is up to 0.1 eV per atom above the lowest."], "caution": "The crystal's structure or ground state is in some doubt; see the notes after the results.", "values": {"r²SCAN_gap_without_the_coupling_eV": 0.83, "r²SCAN_gap_with_the_coupling_eV": 0.77, "valence_top_at": "Γ", "conduction_bottom_at": "near k = (0.72, 0, −0.37)", "valence_spin_splitting_meV": 0, "valence_spin_splitting_coefficient_α_eV_Å": 0, "conduction_spin_splitting_meV": 0, "conduction_spin_splitting_coefficient_α_eV_Å": 0}, "structure": {"cell": {"a": 7.312, "b": 12.665, "c": 7.364, "beta": 109.33}, "sites": [["Sr", "2a", 0, 0, 0], ["Sr", "4g", 0, 0.3336, 0], ["Ce", "4h", 0, 0.1667, 0.5], ["Th", "2d", 0, 0.5, 0.5], ["P", "4i", 0.2365, 0, 0.7211], ["P", "8j", 0.2422, 0.3314, 0.7208]], "relaxed_in": "r²SCAN+rVV10", "starting_structure": "a calculated one from the Alexandria database"}, "ground_state": {"method": "r²SCAN+rVV10", "program": "dft", "energy_above_hull_meV_per_atom": 1, "magnetic_order": "none"}, "notes_on_the_results": {"notes": ["Without the coupling, the valence edge at Γ has three levels within 151 meV. With it, the second pair of levels there lies under 1 meV lower than the first, and the third 150 meV lower. The closest fit to one threefold level has a split-off energy of under 1 meV. That doesn't count as a value, since unrelated levels can fit so small an energy by chance.", "Without the coupling, the conduction edge isn't a threefold level that lies clear of the other bands, so it gets no split-off energy.", "The remaining notes are on the crystal's structure and ground state.", "At its size, the gap in r²SCAN+rVV10 is typically 20 to 40% too narrow, by our tests, and can be under half the real one.", "Its Ce comes out tetravalent, with no moment, which is doubtful in a compound without N, O, F or Cl: in our tests Ce was trivalent in all 30 such compounds that had a gap and a measured structure, though most of their formulas ask for that. So the real crystal, if it exists, may have moments on Ce, and then a narrower gap or none, whatever the method's usual error."]}, "run_times": {"this_property": ["r²SCAN single point, 2 runs (12 atoms): 19 s (30 k-points) and 31 s (5×5×5 k-mesh) on 4 vCPUs (Intel Xeon).", "r²SCAN single point with band energies (12 atoms, 84 k-points, bands at 130 k-points): 16 s on 16 vCPUs (Intel Xeon).", "r²SCAN single point with band energies (12 atoms, 84 k-points, bands at 21 k-points): 30 s on 4 vCPUs (Intel Xeon).", "r²SCAN+SOC single point with band energies (12 atoms, 60 k-points, with a search for the band edges over many further k-points): 42 s on 16 vCPUs (Intel Xeon).", "Together these used 21 vCPU-minutes."]}}